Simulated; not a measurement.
{"series": "Responses to fields and strains: GaN with n Lu on cation sites, in a cell of 48 formula units, as a film at -1% strain", "what_changes": "the number n", "about": "These values are gathered from the members' own records, and the series may have further members that aren't given here. A pair of members is compared in the methods that have both. The methods disagree on it if two put it in opposite orders, each by more than any stated margin, and it's otherwise too close to tell if one is within that margin. Signs are counted likewise. A percentage is null where the mean size is within the margin. Agreement between methods doesn't show that they're right.", "quantities": [{"quantity": "the wurtzite phase's static permittivity along c", "methods_and_checks": ["DFT, for one domain at 0 K, from structures that the learned potential PET-MAD proposed. Each functional has its own relaxations. Against measurements, the static permittivity of stress-free cells in r²SCAN+rVV10 had errors of +0 to +1% (2 values) in GaN."], "members": [{"member": "n = 0 (Ga48N48)", "r²SCAN+rVV10": 10.42, "r²SCAN": 10.52, "PBEsol": 11.04, "LDA": 10.57}, {"member": "n = 4 (Ga44Lu4N48)", "r²SCAN+rVV10": 10.89, "r²SCAN": 10.99, "PBEsol": 11.52, "LDA": 11.05}, {"member": "n = 8 (Ga40Lu8N48)", "r²SCAN+rVV10": 11.36, "r²SCAN": 11.45, "PBEsol": 12.0, "LDA": 11.55}, {"member": "n = 16 (Ga32Lu16N48)", "r²SCAN+rVV10": 12.35, "r²SCAN": 12.41, "PBEsol": 12.99, "LDA": 12.59}], "agreement": {"margin": 0.05, "all methods": {"on_each_member's_sign": {"agree": 4, "disagree": 0}, "on_each_pair's_order": {"agree": 6, "disagree": 0}}, "r²SCAN against r²SCAN+rVV10": {"on_each_member's_sign": {"agree": 4, "disagree": 0}, "on_each_pair's_order": {"agree": 6, "disagree": 0}, "mean_difference": 0.0875, "mean_absolute_difference_as_percent_of_the_mean_size": 0.8, "mean_absolute_difference_in_changes_between_members_as_percent_of_their_mean_size": 2.1}, "PBEsol against r²SCAN+rVV10": {"on_each_member's_sign": {"agree": 4, "disagree": 0}, "on_each_pair's_order": {"agree": 6, "disagree": 0}, "mean_difference": 0.632, "mean_absolute_difference_as_percent_of_the_mean_size": 5.6, "mean_absolute_difference_in_changes_between_members_as_percent_of_their_mean_size": 1.1}, "LDA against r²SCAN+rVV10": {"on_each_member's_sign": {"agree": 4, "disagree": 0}, "on_each_pair's_order": {"agree": 6, "disagree": 0}, "mean_difference": 0.185, "mean_absolute_difference_as_percent_of_the_mean_size": 1.6, "mean_absolute_difference_in_changes_between_members_as_percent_of_their_mean_size": 4.8}}}, {"quantity": "the wurtzite phase's e33, in C/m²", "methods_and_checks": ["DFT, for one domain at 0 K, from structures that the learned potential PET-MAD proposed. Each functional has its own relaxations. This quantity wasn't checked against measurements in GaN."], "members": [{"member": "n = 0 (Ga48N48)", "r²SCAN+rVV10": 0.69, "r²SCAN": 0.62, "PBEsol": 0.65, "LDA": 0.71}, {"member": "n = 4 (Ga44Lu4N48)", "r²SCAN+rVV10": 0.85, "r²SCAN": 0.79, "PBEsol": 0.8, "LDA": 0.86}, {"member": "n = 8 (Ga40Lu8N48)", "r²SCAN+rVV10": 1.03, "r²SCAN": 0.96, "PBEsol": 0.98, "LDA": 1.04}, {"member": "n = 16 (Ga32Lu16N48)", "r²SCAN+rVV10": 1.45, "r²SCAN": 1.36, "PBEsol": 1.4, "LDA": 1.47}], "agreement": {"margin": 0.015, "all methods": {"on_each_member's_sign": {"agree": 4, "disagree": 0}, "on_each_pair's_order": {"agree": 6, "disagree": 0}}, "r²SCAN against r²SCAN+rVV10": {"on_each_member's_sign": {"agree": 4, "disagree": 0}, "on_each_pair's_order": {"agree": 6, "disagree": 0}, "mean_difference": -0.0725, "mean_absolute_difference_as_percent_of_the_mean_size": 7.2, "mean_absolute_difference_in_changes_between_members_as_percent_of_their_mean_size": 3.7}, "PBEsol against r²SCAN+rVV10": {"on_each_member's_sign": {"agree": 4, "disagree": 0}, "on_each_pair's_order": {"agree": 6, "disagree": 0}, "mean_difference": -0.0475, "mean_absolute_difference_as_percent_of_the_mean_size": 4.7, "mean_absolute_difference_in_changes_between_members_as_percent_of_their_mean_size": 1.2}, "LDA against r²SCAN+rVV10": {"on_each_member's_sign": {"agree": 4, "disagree": 0}, "on_each_pair's_order": {"agree": 6, "disagree": 0}, "mean_difference": 0.015, "mean_absolute_difference_as_percent_of_the_mean_size": 1.5, "mean_absolute_difference_in_changes_between_members_as_percent_of_their_mean_size": 1.6}}}, {"quantity": "the wurtzite phase's d33 with its plane clamped, in pm/V", "methods_and_checks": ["DFT, for one domain at 0 K, from structures that the learned potential PET-MAD proposed. Each functional has its own relaxations. This quantity wasn't checked against measurements in GaN."], "members": [{"member": "n = 0 (Ga48N48)", "r²SCAN+rVV10": 1.62, "r²SCAN": 1.48, "PBEsol": 1.61, "LDA": 1.65}, {"member": "n = 4 (Ga44Lu4N48)", "r²SCAN+rVV10": 2.35, "r²SCAN": 2.19, "PBEsol": 2.32, "LDA": 2.34}, {"member": "n = 8 (Ga40Lu8N48)", "r²SCAN+rVV10": 3.26, "r²SCAN": 3.07, "PBEsol": 3.26, "LDA": 3.26}, {"member": "n = 16 (Ga32Lu16N48)", "r²SCAN+rVV10": 5.95, "r²SCAN": 5.61, "PBEsol": 6.04, "LDA": 5.98}], "agreement": {"margin": 0.05, "all methods": {"on_each_member's_sign": {"agree": 4, "disagree": 0}, "on_each_pair's_order": {"agree": 6, "disagree": 0}}, "r²SCAN against r²SCAN+rVV10": {"on_each_member's_sign": {"agree": 4, "disagree": 0}, "on_each_pair's_order": {"agree": 6, "disagree": 0}, "mean_difference": -0.208, "mean_absolute_difference_as_percent_of_the_mean_size": 6.3, "mean_absolute_difference_in_changes_between_members_as_percent_of_their_mean_size": 4.5}, "PBEsol against r²SCAN+rVV10": {"on_each_member's_sign": {"agree": 4, "disagree": 0}, "on_each_pair's_order": {"agree": 6, "disagree": 0}, "mean_difference": 0.0125, "mean_absolute_difference_as_percent_of_the_mean_size": 1.0, "mean_absolute_difference_in_changes_between_members_as_percent_of_their_mean_size": 2.7}, "LDA against r²SCAN+rVV10": {"on_each_member's_sign": {"agree": 4, "disagree": 0}, "on_each_pair's_order": {"agree": 6, "disagree": 0}, "mean_difference": 0.0125, "mean_absolute_difference_as_percent_of_the_mean_size": 0.5, "mean_absolute_difference_in_changes_between_members_as_percent_of_their_mean_size": 1.1}}}, {"quantity": "the wurtzite phase's thickness coupling kt², in %", "methods_and_checks": ["DFT, for one domain at 0 K, from structures that the learned potential PET-MAD proposed. Each functional has its own relaxations. This quantity wasn't checked against measurements in GaN."], "members": [{"member": "n = 0 (Ga48N48)", "r²SCAN+rVV10": 1.2, "r²SCAN": 1.0, "PBEsol": 1.0, "LDA": 1.2}, {"member": "n = 4 (Ga44Lu4N48)", "r²SCAN+rVV10": 2.0, "r²SCAN": 1.7, "PBEsol": 1.8, "LDA": 2.0}, {"member": "n = 8 (Ga40Lu8N48)", "r²SCAN+rVV10": 3.2, "r²SCAN": 2.8, "PBEsol": 2.9, "LDA": 3.2}, {"member": "n = 16 (Ga32Lu16N48)", "r²SCAN+rVV10": 7.3, "r²SCAN": 6.5, "PBEsol": 6.8, "LDA": 7.3}], "agreement": {"margin": 0.15, "all methods": {"on_each_member's_sign": {"agree": 4, "disagree": 0}, "on_each_pair's_order": {"agree": 6, "disagree": 0}}, "r²SCAN against r²SCAN+rVV10": {"on_each_member's_sign": {"agree": 4, "disagree": 0}, "on_each_pair's_order": {"agree": 6, "disagree": 0}, "mean_difference": -0.425, "mean_absolute_difference_as_percent_of_the_mean_size": 12.4, "mean_absolute_difference_in_changes_between_members_as_percent_of_their_mean_size": 9.7}, "PBEsol against r²SCAN+rVV10": {"on_each_member's_sign": {"agree": 4, "disagree": 0}, "on_each_pair's_order": {"agree": 6, "disagree": 0}, "mean_difference": -0.3, "mean_absolute_difference_as_percent_of_the_mean_size": 8.8, "mean_absolute_difference_in_changes_between_members_as_percent_of_their_mean_size": 5.1}, "LDA against r²SCAN+rVV10": {"on_each_member's_sign": {"agree": 4, "disagree": 0}, "on_each_pair's_order": {"agree": 6, "disagree": 0}, "mean_difference": 0.0, "mean_absolute_difference_as_percent_of_the_mean_size": 0.0, "mean_absolute_difference_in_changes_between_members_as_percent_of_their_mean_size": 0.0}}}, {"quantity": "the wurtzite phase's C33, in GPa", "methods_and_checks": ["DFT, for one domain at 0 K, from structures that the learned potential PET-MAD proposed. Each functional has its own relaxations. Against measurements, the stiffness of stress-free cells in r²SCAN+rVV10 had errors of −2 to +5% (5 values) in GaN."], "members": [{"member": "n = 0 (Ga48N48)", "r²SCAN+rVV10": 426.0, "r²SCAN": 421.0, "PBEsol": 403.0, "LDA": 431.0}, {"member": "n = 4 (Ga44Lu4N48)", "r²SCAN+rVV10": 363.0, "r²SCAN": 359.0, "PBEsol": 344.0, "LDA": 367.0}, {"member": "n = 8 (Ga40Lu8N48)", "r²SCAN+rVV10": 316.0, "r²SCAN": 313.0, "PBEsol": 299.0, "LDA": 319.0}, {"member": "n = 16 (Ga32Lu16N48)", "r²SCAN+rVV10": 244.0, "r²SCAN": 243.0, "PBEsol": 231.0, "LDA": 245.0}], "agreement": {"margin": 1.5, "all methods": {"on_each_member's_sign": {"agree": 4, "disagree": 0}, "on_each_pair's_order": {"agree": 6, "disagree": 0}}, "r²SCAN against r²SCAN+rVV10": {"on_each_member's_sign": {"agree": 4, "disagree": 0}, "on_each_pair's_order": {"agree": 6, "disagree": 0}, "mean_difference": -3.25, "mean_absolute_difference_as_percent_of_the_mean_size": 1.0, "mean_absolute_difference_in_changes_between_members_as_percent_of_their_mean_size": 2.2}, "PBEsol against r²SCAN+rVV10": {"on_each_member's_sign": {"agree": 4, "disagree": 0}, "on_each_pair's_order": {"agree": 6, "disagree": 0}, "mean_difference": -18.0, "mean_absolute_difference_as_percent_of_the_mean_size": 5.3, "mean_absolute_difference_in_changes_between_members_as_percent_of_their_mean_size": 5.4}, "LDA against r²SCAN+rVV10": {"on_each_member's_sign": {"agree": 4, "disagree": 0}, "on_each_pair's_order": {"agree": 6, "disagree": 0}, "mean_difference": 3.25, "mean_absolute_difference_as_percent_of_the_mean_size": 1.0, "mean_absolute_difference_in_changes_between_members_as_percent_of_their_mean_size": 2.2}}}]}